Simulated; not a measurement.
{"formula": "TaPd3", "space_group": "I4/mmm", "property": "the formation energy and the cohesive energy", "method": {"name": "the RPA on formation and cohesion, starting from the crystal as relaxed in r²SCAN", "program": "VASP 6.6.1", "as_run": ["VASP calculated the energy by the RPA, with exact exchange, on r²SCAN's orbitals, for the structure that r²SCAN relaxed, and moved no atom."], "by_quantity": ["formation energy, cohesive energy: RPA"], "in_general": "Exact exchange plus correlation in the random-phase approximation (RPA), on r²SCAN's orbitals, for the relaxed crystal, its elements and most free atoms, without vibrations. It takes metals and magnets. In our tests it missed 41 measured formation enthalpies by 0.05 eV per atom on average, and r²SCAN by 0.07. Twelve light insulators' cohesive energies were 0.1 to 0.4 eV per atom below the measurements in Goldzak et al. (2022). VASP gives the exchange and correlation energies. In a second check, our DFT code repeats them for the crystal and most elements, but no free atom. Our own scripts combine and extrapolate runs with several cutoffs, k-meshes, boxes and frozen cores.", "caveats": ["The error is judged from the changes with the k-mesh and from tests against a second program. The cohesive energy's error also has an allowance for the free atoms, which is largest, and partly a guess, for an open d shell. Both errors leave out the RPA's own error.", "The RPA's orbitals, r²SCAN's and not PBEsol's, were chosen here partly because they matched measured energies and volumes slightly better, in tests that may have included this crystal."]}, "notes": ["VASP calculated the energy by the RPA, with exact exchange, on r²SCAN's orbitals, for the structure that r²SCAN relaxed, and moved no atom.", "The error is judged from the changes with the k-mesh and from tests against a second program. The cohesive energy's error also has an allowance for the free atoms, which is largest, and partly a guess, for an open d shell. Both errors leave out the RPA's own error. The calculations went as far as 125 k-points for TaPd₃."], "structure": {"cell": {"a": 3.894, "c": 8.007}, "sites": [["Ta", "2a", 0, 0, 0], ["Pd", "2b", 0, 0, 0.5], ["Pd", "4d", 0, 0.5, 0.25]], "relaxed_in": "r²SCAN", "starting_structure": "a measured one from the Crystallography Open Database"}, "values": {"formation_energy_by_the_RPA_in_eV_per_atom": -0.52, "cohesive_energy_by_the_RPA_in_eV_per_atom": 5.22}, "notes_on_the_results": {"notes": ["Formation energy by the RPA: −0.52 ± 0.03 eV per atom, from bcc Ta (space group Im-3m) and fcc Pd (space group Fm-3m), whose energies were found beforehand. Solid Ta and Pd are as r²SCAN+rVV10 relaxed them.", "r²SCAN itself gives a formation energy of −0.481 eV per atom. From the RPA's forms of the elements, without the false moments that it gives metallic Pd, it would give about −0.49.", "Cohesive energy by the RPA: 5.22 ± 0.11 eV per atom, from free atoms, without zero-point motion. For comparison, it gives 8.1 ± 0.3 for bcc Ta and 3.57 for fcc Pd, in eV per atom.", "r²SCAN itself gives a cohesive energy of 5.55 eV per atom. All of these leave out spin–orbit coupling, which lowers a free atom of Ta, whose shell is open. That alone would make a measured cohesive energy lower, by up to about 0.11 eV per atom."], "on_the_method": {"uncertainty_of_the_calculation": {"formation energy": "0.03 eV per atom", "cohesive energy": "0.11 eV per atom"}}}, "run_times": {"this_calculation": ["Choice of k-meshes: 1 s on 4 vCPUs (AMD EPYC).", "VASP, r²SCAN ground state (4 atoms, 18×18×18 k-mesh): 3.3 min on 16 vCPUs (Intel Xeon).", "VASP, RPA@r²SCAN total energy with its ground state (4 atoms, 3×3×3 k-mesh, 460 eV cutoff, all bands, 307 eV response cutoff): 8.9 min on 32 vCPUs (Intel Xeon).", "VASP, RPA@r²SCAN total energy at reduced cutoffs with its ground state, 2 runs (4 atoms, 380 eV cutoff, bands to 220 eV, 150 eV response cutoff): 96 s (3×3×3 k-mesh) and 7.4 min (54 k-points) on 16 vCPUs (AMD EPYC).", "VASP, RPA@r²SCAN total energy at reduced cutoffs with its ground state (4 atoms, 5×5×5 k-mesh, 380 eV cutoff, bands to 220 eV, 150 eV response cutoff): 9.3 min on 32 vCPUs (Intel Xeon).", "Together these used 13 vCPU-hours."]}}